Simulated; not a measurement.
{"material": "amorphous SiO₂/largely crystalline HfO₂ with an oxide layer of 50% Li and 50% Ta", "family": "dipole layers between amorphous silica and largely crystalline hafnia", "design": {"dopant": "Li", "codopant": "Ta", "share": 50}, "added_cations_1e14_per_cm2": {"Li": 3.63, "Ta": 3.63}, "method": "Learned potentials made this structure. NEP89 quenched the two films, and PET-MAD relaxed them, and then, with every mass set to 25 u, melted the middle of the stack at 5000 K, held it at 3200 K for 4.5 ps, cooled it to 1400 K in 9 ps and then to 100 K, and relaxed it. r²SCAN at 500 eV (PAW, Γ point, dipole correction) then relaxed it for up to 12 steps, towards 0.12 eV/Å. Atoms tagged 0 stayed where the potentials put them, and those tagged 2 moved as one body. The undoped stacks' and crystalline oxides' values were calculated beforehand in the DFT code, with the same PAW files. A threshold shift is the vacuum step of a blank, which is the same stack with a layer of HfO₂, less this stack's.", "check_against_measurements": "This method missed its check: for six elements, differences between mean shifts were 0.32 V off, where 0.25 was allowed and predicting no change gives 0.44. That supports a large change's direction, and not its size. The other quantities are unchecked. No measured shift was compared for Li.", "limits": "There is no silicon channel, gate metal or fixed charge, and the layer was put at the interface by hand. The potentials have no explicit long-range electrostatics. PET-MAD's energies favour large dipoles more than r²SCAN's do, so it probably exaggerates differences between layers. The slab's free faces can set its gap. The melt's height is fixed by an assumed volume for each oxide, which the added thickness mostly repeats.", "note": "This is one small glass. Its step scatters from glass to glass by 0.6 to 1.2 V, depending on the layer, so only the mean of many is a prediction. A state's shares are as the DFT code divides it among the atoms, and another division would give other shares.", "zero_of_the_shifts": "The blank only adds HfO₂ to HfO₂, which should shift nothing, yet its vacuum step lies 0.26 ± 0.05 V from that of the stack with no layer, for an unknown cause. So the zero of these shifts is unsure by about that much, and those from the blank were mostly more negative than the measured ones.", "threshold_shift_of_all_cells_V": {"mean": -0.584, "standard_error": 0.069, "cells": 128, "mean_from_the_stack_with_no_layer": -0.319}, "r2SCAN": {"vacuum_step_hafnia_less_silica_eV": -0.284, "slab_gap_eV": 4.009, "highest_filled_state_shares": {"Si": 0.0, "O": 0.95, "Hf": 0.05, "Ta": 0.0, "Li": 0.0}, "lowest_empty_state_shares": {"Si": 0.38, "O": 0.58, "Hf": 0.0, "Ta": 0.02, "Li": 0.02}, "threshold_shift_V": -1.332, "largest_force_left_eV_per_angstrom": 0.098, "dopants": {"Li": {"effective_coordination_number": 3.43, "oxygen_bond_angstrom": 1.965, "share_of_its_oxygens_on_Si": 0.36, "share_of_its_oxygens_on_Hf": 0.71}, "Ta": {"effective_coordination_number": 4.93, "oxygen_bond_angstrom": 1.944, "share_of_its_oxygens_on_Si": 0.28, "share_of_its_oxygens_on_Hf": 0.56}}, "Si_O_Si_bridges": 43, "oxygens_on_one_Si": 9, "O_O_bonds": 0}, "structure_from_the_learned_potentials": {"cell_angstrom": [10.5, 10.5, 28.0], "elements": "Si O Si O O O O O O Si O O O O Si Si O Si O Si O O O O Si O Si Si O O Si O O Si Si Si O O O Si O Si O O O Si Si Si Si O O O O O O O O O O O Si Si O O Si O O Si O O O O Hf O O O O O O O O O O O Hf Hf Hf O Hf O O O O O Hf Hf O O Hf O Hf O O O Hf O O O O Hf Hf O O Hf O O O O Hf Hf O O Hf Hf O O Hf O O Hf O O O Hf Hf O O O Hf O Hf O Hf O O O Ta O Li O O O O O O Ta Li Ta O O Li O Ta Li", "tags": "11101010110010101110000110000110000010011010110111100110111000100001110011112122211211121222111221212222121122212221211121121112211112211221222211111111111111111111", "positions_angstrom": [[4.183, 9.947, 11.315], [1.126, 2.226, 14.243], [0.785, 6.179, 13.328], [9.895, 1.526, 5.93], [5.825, 3.032, 12.095], [2.95, 8.216, 5.208], [10.036, 5.158, 13.601], [3.954, 6.67, 8.633], [8.22, 3.422, 12.878], [8.851, 4.197, 14.188], [7.539, 0.433, 5.162], [5.524, 9.154, 5.133], [2.077, 5.46, 14.033], [8.316, 4.594, 7.574], [6.782, 8.977, 10.5], [4.426, 3.384, 8.456], [3.211, 3.018, 12.555], [7.215, 4.549, 8.766], [6.179, 8.414, 17.291], [0.412, 2.685, 6.473], [1.203, 8.597, 7.119], [1.874, 0.763, 8.098], [1.94, 2.366, 6.057], [7.194, 6.053, 9.336], [7.942, 6.368, 10.733], [10.326, 4.081, 5.908], [7.068, 9.426, 5.603], [8.041, 10.284, 8.203], [0.317, 2.795, 8.102], [5.923, 8.248, 9.359], [10.392, 1.694, 15.183], [9.375, 7.399, 7.154], [2.1, 6.208, 6.702], [9.219, 7.242, 5.536], [4.06, 9.236, 5.863], [2.875, 1.327, 6.908], [9.345, 2.953, 15.123], [3.12, 4.274, 8.128], [8.546, 5.795, 5.211], [7.173, 3.839, 11.707], [5.746, 9.527, 11.605], [1.636, 7.568, 5.93], [7.84, 7.933, 11.12], [5.764, 4.244, 8.103], [7.503, 3.58, 10.09], [4.363, 2.598, 11.515], [8.265, 1.59, 6.039], [4.403, 8.217, 8.869], [0.418, 6.627, 10.258], [4.305, 3.25, 10.039], [7.634, 10.162, 9.75], [0.289, 7.352, 5.003], [3.415, 0.221, 5.864], [9.48, 5.914, 10.488], [3.622, 9.107, 10.013], [9.588, 9.929, 7.867], [7.205, 5.467, 11.858], [4.235, 1.034, 11.088], [9.701, 0.307, 14.574], [7.849, 1.303, 7.617], [10.303, 8.498, 7.917], [2.657, 5.803, 8.177], [1.44, 5.874, 9.252], [7.112, 9.356, 7.235], [8.732, 4.411, 6.03], [4.313, 8.902, 7.414], [8.168, 8.371, 5.002], [1.024, 1.732, 9.06], [0.946, 1.695, 10.573], [0.082, 8.046, 9.469], [4.19, 2.051, 7.553], [7.878, 3.098, 5.537], [4.341, 9.704, 17.686], [8.049, 9.211, 15.965], [0.693, 5.936, 19.273], [8.576, 6.632, 17.116], [0.815, 4.188, 22.997], [6.136, 3.411, 17.465], [4.316, 4.188, 22.997], [0.816, 9.437, 22.998], [9.568, 1.778, 20.988], [4.384, 0.607, 19.344], [3.782, 1.259, 14.577], [7.816, 9.436, 22.997], [7.642, 9.885, 17.876], [4.262, 4.585, 17.422], [6.064, 7.098, 18.9], [4.317, 9.436, 22.997], [2.543, 7.167, 18.86], [6.067, 9.754, 21.178], [6.065, 1.781, 20.988], [9.567, 9.753, 21.177], [0.777, 8.423, 18.997], [4.371, 8.312, 19.152], [2.949, 3.031, 14.684], [2.566, 8.286, 22.568], [4.313, 6.996, 22.935], [2.886, 3.15, 16.783], [9.567, 3.037, 22.57], [5.76, 7.054, 14.681], [4.317, 5.621, 21.467], [7.818, 4.187, 22.998], [7.819, 6.995, 22.938], [4.318, 1.747, 22.944], [9.64, 7.264, 18.88], [2.566, 4.506, 21.179], [2.8, 0.521, 17.389], [1.452, 9.882, 15.256], [9.567, 4.501, 21.175], [6.067, 3.036, 22.571], [9.567, 8.286, 22.569], [7.728, 0.959, 19.311], [0.816, 6.995, 22.942], [4.318, 0.374, 21.472], [2.561, 7.032, 20.984], [4.37, 5.806, 19.269], [0.817, 1.746, 22.943], [1.035, 0.568, 19.314], [7.711, 4.692, 17.348], [1.044, 9.915, 17.501], [2.568, 1.784, 20.989], [9.532, 10.36, 17.945], [9.841, 1.801, 18.778], [2.566, 3.038, 22.572], [2.649, 8.521, 17.318], [7.873, 8.387, 19.194], [2.559, 2.022, 18.75], [6.068, 4.504, 21.179], [6.067, 7.029, 20.986], [5.888, 1.975, 18.898], [7.721, 5.703, 19.296], [4.195, 3.194, 19.014], [8.848, 3.306, 18.032], [7.818, 0.371, 21.47], [0.816, 5.623, 21.468], [0.918, 3.082, 18.934], [2.624, 5.85, 17.33], [7.817, 1.745, 22.94], [0.818, 0.374, 21.471], [4.316, 4.566, 15.15], [7.819, 5.62, 21.468], [9.57, 7.029, 20.986], [6.066, 8.286, 22.568], [2.568, 9.758, 21.18], [3.246, 9.714, 12.601], [7.866, 5.007, 15.238], [7.246, 7.342, 15.741], [8.482, 7.615, 14.318], [5.438, 0.892, 15.509], [4.63, 9.667, 15.64], [4.353, 6.111, 12.357], [0.487, 7.648, 13.984], [3.147, 7.854, 14.52], [0.321, 1.478, 16.737], [1.05, 6.569, 11.75], [9.843, 8.886, 14.933], [1.932, 7.287, 15.941], [4.066, 6.227, 14.062], [6.007, 0.603, 17.378], [5.974, 5.942, 17.148], [1.156, 4.621, 17.982], [10.47, 8.296, 16.573], [3.16, 9.814, 14.508], [1.427, 2.238, 12.271]]}, "structure_after_r2SCAN": {"cell_angstrom": [10.5, 10.5, 28.0], "elements": "Si O Si O O O O O O Si O O O O Si Si O Si O Si O O O O Si O Si Si O O Si O O Si Si Si O O O Si O Si O O O Si Si Si Si O O O O O O O O O O O Si Si O O Si O O Si O O O O Hf O O O O O O O O O O O Hf Hf Hf O Hf O O O O O Hf Hf O O Hf O Hf O O O Hf O O O O Hf Hf O O Hf O O O O Hf Hf O O Hf Hf O O Hf O O Hf O O O Hf Hf O O O Hf O Hf O Hf O O O Ta O Li O O O O O O Ta Li Ta O O Li O Ta Li", "tags": "11101010110010101110000110000110000010011010110111100110111000100001110011112122211211121222111221212222121122212221211121121112211112211221222211111111111111111111", "positions_angstrom": [[4.219, 9.921, 11.24], [1.339, 2.036, 14.081], [1.015, 5.97, 13.188], [9.895, 1.526, 5.93], [5.966, 2.878, 12.037], [2.95, 8.216, 5.208], [10.305, 4.895, 13.4], [3.954, 6.67, 8.633], [8.445, 3.21, 12.657], [9.088, 3.97, 13.965], [7.539, 0.433, 5.162], [5.524, 9.154, 5.133], [2.325, 5.267, 13.861], [8.316, 4.594, 7.574], [6.803, 8.914, 10.494], [4.426, 3.384, 8.456], [3.33, 2.896, 12.456], [7.216, 4.527, 8.757], [6.484, 8.162, 17.016], [0.412, 2.685, 6.473], [1.203, 8.597, 7.119], [1.874, 0.763, 8.098], [1.94, 2.366, 6.057], [7.198, 6.004, 9.382], [7.969, 6.297, 10.772], [10.326, 4.081, 5.908], [7.068, 9.426, 5.603], [8.041, 10.284, 8.203], [0.317, 2.795, 8.102], [5.954, 8.211, 9.328], [10.608, 1.483, 14.995], [9.375, 7.399, 7.154], [2.1, 6.208, 6.702], [9.219, 7.242, 5.536], [4.06, 9.236, 5.863], [2.875, 1.327, 6.908], [9.535, 2.728, 14.925], [3.12, 4.274, 8.128], [8.546, 5.795, 5.211], [7.301, 3.697, 11.627], [5.753, 9.454, 11.591], [1.636, 7.568, 5.93], [7.828, 7.861, 11.145], [5.764, 4.244, 8.103], [7.553, 3.498, 10.0], [4.495, 2.516, 11.439], [8.265, 1.59, 6.039], [4.431, 8.197, 8.85], [0.436, 6.601, 10.217], [4.369, 3.26, 10.028], [7.655, 10.107, 9.75], [0.289, 7.352, 5.003], [3.415, 0.221, 5.864], [9.512, 5.897, 10.494], [3.636, 9.077, 9.968], [9.588, 9.929, 7.867], [7.321, 5.312, 11.873], [4.354, 0.981, 10.921], [9.938, 0.096, 14.387], [7.849, 1.303, 7.617], [10.303, 8.498, 7.917], [2.657, 5.803, 8.177], [1.387, 5.846, 9.162], [7.112, 9.356, 7.235], [8.732, 4.411, 6.03], [4.313, 8.902, 7.414], [8.168, 8.371, 5.002], [0.985, 1.698, 9.053], [0.89, 1.619, 10.561], [0.084, 8.04, 9.466], [4.19, 2.051, 7.553], [7.878, 3.098, 5.537], [4.67, 9.457, 17.42], [8.325, 8.951, 15.71], [1.022, 5.677, 18.942], [8.851, 6.366, 16.826], [1.157, 3.906, 22.701], [6.426, 3.16, 17.158], [4.659, 3.907, 22.701], [1.158, 9.156, 22.702], [9.91, 1.497, 20.692], [4.731, 0.347, 19.048], [4.017, 1.081, 14.427], [8.158, 9.155, 22.701], [7.959, 9.628, 17.622], [4.587, 4.35, 17.184], [6.404, 6.84, 18.618], [4.66, 9.155, 22.701], [2.876, 6.921, 18.574], [6.409, 9.473, 20.882], [6.407, 1.5, 20.692], [9.91, 9.472, 20.881], [1.138, 8.18, 18.789], [4.704, 8.055, 18.873], [3.16, 2.83, 14.552], [2.908, 8.005, 22.272], [4.655, 6.715, 22.639], [3.116, 2.959, 16.613], [9.91, 2.756, 22.274], [6.029, 6.814, 14.396], [4.659, 5.34, 21.171], [8.161, 3.906, 22.702], [8.161, 6.714, 22.642], [4.66, 1.466, 22.648], [10.0, 7.015, 18.558], [2.908, 4.224, 20.883], [3.113, 0.276, 17.099], [1.63, 9.629, 15.108], [9.91, 4.22, 20.879], [6.409, 2.755, 22.275], [9.91, 8.004, 22.272], [8.046, 0.67, 19.038], [1.159, 6.714, 22.645], [4.66, 0.093, 21.176], [2.903, 6.751, 20.688], [4.704, 5.542, 18.981], [1.16, 1.465, 22.647], [1.363, 0.318, 19.039], [8.006, 4.431, 17.079], [1.358, 9.653, 17.303], [2.911, 1.503, 20.693], [9.844, 10.114, 17.648], [10.154, 1.566, 18.515], [2.909, 2.757, 22.276], [2.971, 8.282, 17.031], [8.212, 8.112, 18.905], [2.872, 1.782, 18.489], [6.41, 4.223, 20.883], [6.41, 6.748, 20.69], [6.227, 1.722, 18.604], [8.027, 5.421, 18.996], [4.534, 2.927, 18.754], [9.078, 3.028, 17.828], [8.16, 0.09, 21.174], [1.158, 5.342, 21.172], [1.228, 2.837, 18.712], [2.967, 5.636, 17.03], [8.159, 1.464, 22.644], [1.16, 0.092, 21.175], [4.571, 4.348, 14.916], [8.161, 5.339, 21.172], [9.912, 6.748, 20.69], [6.409, 8.005, 22.271], [2.91, 9.476, 20.884], [3.236, 9.734, 12.488], [8.096, 4.809, 14.963], [7.519, 7.076, 15.467], [8.788, 7.39, 14.068], [5.743, 0.645, 15.23], [4.934, 9.448, 15.365], [4.562, 5.836, 12.116], [0.778, 7.395, 13.93], [3.441, 7.689, 14.208], [0.594, 1.309, 16.529], [1.194, 6.472, 11.633], [10.108, 8.67, 14.795], [2.197, 7.044, 15.656], [4.316, 6.011, 13.822], [6.339, 0.357, 17.086], [6.281, 5.695, 16.866], [1.514, 4.34, 17.672], [10.712, 8.005, 16.449], [3.364, 9.638, 14.385], [1.564, 2.101, 12.194]]}, "run_times": ["melt and quench of 2 cells with the learned potential PET-MAD, 64 runs (164 atoms): 1,994 to 6,087 s each on 4 vCPUs (AMD EPYC, Intel Xeon).", "r²SCAN relaxation, 128 runs (164 atoms): 133 to 857 s each on 16 vCPUs (AMD EPYC, Intel Xeon).", "HSE06 single point, 4 runs (164 atoms): 592 to 781 s each on 16 vCPUs (AMD EPYC, Intel Xeon)."]}